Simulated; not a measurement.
{"formula": "Sb2S3", "space_group": "Pnma", "property": "point defect", "of": {"defect": "interstitial Sb"}, "method": {"name": "DD-RSH-CAM supercell at one k-point, with the atoms relaxed from where r²SCAN+rVV10 left them after a search in PBEsol, and corrected for its size, with r²SCAN+rVV10's changes of energy in a larger supercell of 120 atoms", "program": "VASP 6.6.1, with our DFT code for the band gap and the permittivities, and pydefect 0.10.1 for the correction", "known_error": "This sort of defect wasn't checked systematically, but donors' levels deeper than 0.1 eV were 0.4 eV from measured ones on average, and anion vacancies' 0.2 eV; those tests had no larger supercell and no relaxation in the hybrid."}, "notes": ["Charges from +3 to −1 were calculated, in a supercell of 60 atoms whose images lie 11.2 Å apart. There, at one mean-value k-point, away from Γ, VASP relaxed 43 defect structures with PBEsol, and then, with r²SCAN+rVV10, the best at each charge that the defect held. A relaxation stops, often at its first step in the second functional, once it is predicted to gain under 4 meV more in the first or 8 meV in the second, and that gain is counted. One that runs out of steps may have up to 50 meV left. The size correction (after Kumagai and Oba) uses a static permittivity of 11 to 124 by axis.", "The search stops at a charge of +3, though the defect has more electrons to lose. So a level may be missing where the Fermi level is low.", "Each charge's spin was chosen at a k-point that splits degenerate levels, and in PBEsol unless another came close there, so a higher one may be the true one. Only its likeliest places were calculated, so a lower one may have been missed. Only the nearest neighbours are listed, so longer bonds may be left out.", "The remaining notes are on the crystal's structure and ground state.", "The gap in r²SCAN+rVV10 is typically 20 to 30% too narrow, by our tests."], "caution": "Some of these results are doubtful; see the notes after them.", "structure": {"cell": {"a": 11.472, "b": 3.841, "c": 11.215}, "sites": [["Sb", "4c", 0.029, 0.25, 0.1734], ["Sb", "4c", 0.3525, 0.25, 0.9652], ["S", "4c", 0.0496, 0.25, 0.6224], ["S", "4c", 0.2048, 0.25, 0.3092], ["S", "4c", 0.376, 0.25, 0.5607]], "relaxed_in": "r²SCAN+rVV10", "starting_structure": "a measured one from the Crystallography Open Database"}, "values": {"host_band_gap_eV": 1.75}, "ground_state": {"method": "r²SCAN+rVV10", "program": "our DFT code", "energy_above_hull_meV_per_atom": 0, "magnetic_order": "none"}, "notes_on_the_results": {"notes": ["VASP then relaxed the perfect cell and five of the defect's structures in DD-RSH-CAM, on the same lattice but without dispersion forces. The perfect cell's atoms moved by up to 0.06 Å, which gained 0.57 eV, and the defect's structures were given the same moves beforehand. The valence-band top is the perfect cell's highest level, moved by r²SCAN's step from its k-point to the true top. The gap of 1.75 eV is DD-RSH-CAM's by our DFT code on r²SCAN's structure, less the 0.04 eV by which relaxing narrowed it at the cell's k-point. These values leave out spin–orbit coupling, which narrows the ground state's gap by 0.05 eV. DD-RSH-CAM's share of exact exchange falls from 100% at short range to 9% at long range, which is the inverse of the crystal's electronic permittivity, and is half way between at 0.4 Å.", "The study in r²SCAN has these doubts. A separate search, for the crystal's doping limits, found this defect lower in the first supercell, with a formation energy at the valence-band top of −2.25 eV at a charge of +5 and −1.52 eV at +4. So which charges are stable isn't settled, nor is any level or energy that this undercuts. The hybrid started only from its structures, so a level beside a charge of +5 and +4 isn't settled here either.", "With r²SCAN+rVV10, VASP also relaxed the states that are stable or nearly so in a larger supercell, of 120 atoms whose images lie 16.0 Å apart, and corrected them likewise. That changed their energies by +0.11 eV at +3, +0.06 eV at +2, −0.19 eV at +1, 0.00 eV at 0 and −0.01 eV at −1. DD-RSH-CAM wasn't run in that cell, and its energies at those charges are given the same changes. A still larger cell might move a level by up to as much again, either way.", "As the Fermi level rises through the gap, the defect's charge seems to go from +3 to +1, then −1. (+3/+1) lies 0.87 eV above the valence-band top and 0.89 eV below the conduction-band bottom. It takes more than one electron at once (negative U), and there the charge +2 lies 0.41 eV higher. (+1/−1) lies 1.39 eV above the valence-band top and 0.36 eV below the conduction-band bottom. It takes more than one electron at once (negative U), and there the charge 0 lies 0.36 eV higher by a hydrogen-like estimate.", "Counting from the valence-band top, the study from r²SCAN+rVV10's energies, in HSE06's gap of 1.8 eV, has (+3/+1) at 0.91 eV; (+1/−1) at 1.30 eV. That puts (+3/+1) 0.92 eV and (+1/−1) 0.52 eV below HSE06's conduction-band bottom.", "At a charge of +3, it has 4 S at 2.40 to 2.70 Å. At a charge of +1, it has 3 S at 2.39 to 2.86 Å and 1 Sb at 2.81 Å, and one Sb atom has moved 1.4 Å away from it. At a charge of −1, it has 2 S at 2.38 to 2.90 Å, and 2 Sb atoms have moved 1.2 Å away from it.", "The defect's own relaxation in DD-RSH-CAM gained 0.14 eV at +3, 0.09 eV at +2, 0.19 eV at +1, 0.09 eV at 0 and 0.25 eV at −1.", "The following capture's numbers are only for information, and aren't settled, since one of its two states isn't counted as stable. At a charge of +2 the defect can capture a hole from the valence-band top, which frees 1.27 eV. The atoms then move, by 13.5 amu^½ Å in mass-weighted distance, and give 0.48 eV to phonons, so the emission peaks at 0.80 eV. Of that relaxation, 0.31 eV is the correction for the cell's size, mostly for the ions' polarisation beyond it. The motion and its forces are only those within the cell. By the forces that set off that motion, the phonons' mean energy is 26 meV, and so the Huang–Rhys factor is 18. That makes the band 0.26 eV wide at half its height in the cold, and 0.38 eV at 300 K. The two states' parabolas cross 0.33 eV up, which is the classical barrier to capture without light. Any error in DD-RSH-CAM's gap passes into these energies. This capture is at the level (+3/+2), 1.27 eV above the valence-band top and 0.48 eV below the conduction-band bottom. That isn't among the levels above, since the state at a charge of +2 misses being stable by 0.41 eV where it comes nearest. In that state, with one unpaired electron and 41% of the atoms' spin on one Sb, it has 3 S at 2.49 to 2.57 Å.", "The remaining notes are on the crystal's structure and ground state.", "Only estimates put some other structures of this formula higher, so one may still be lower. They rest partly on a stored DFT result in ABINIT's r²SCAN, shifted by a fit to the scale of our DFT code's r²SCAN+rVV10, and partly on a structure that a learned potential relaxed, and DFT didn't."]}, "run_times": {"this_property": ["Our DFT code, r²SCAN DFPT permittivity and Born charges with their ground state (20 atoms, 32 k-points, further k-points of its own for the field's response): 79 s on 16 vCPUs (AMD EPYC).", "Our DFT code, RPA@r²SCAN dielectric matrix at one q-point with its ground state (20 atoms, 2 k-points, 2,061 empty bands, 150 eV screening cutoff): 2.0 min on 16 vCPUs (Intel Xeon).", "Our DFT code, DD-RSH-CAM single point (20 atoms, 32 k-points): 63 s on 32 vCPUs (AMD EPYC).", "Our DFT code, DD-RSH-CAM's screened stand-in single point with band energies (20 atoms, 32 k-points, bands at 1 k-point): 82 s on 32 vCPUs (AMD EPYC).", "Our DFT code, r²SCAN single point, 2 runs (20 atoms): 10 s (20 k-points) and 14 s (90 k-points) on 4 vCPUs.", "Our DFT code, r²SCAN single point with band energies, 6 runs (20 atoms): from 13 s (48 k-points, bands at 4 k-points) to 35 s (20 k-points, bands at 16 k-points) on 4 vCPUs, summing to 2.1 min.", "Our DFT code, HSE06 single point with band energies (20 atoms, 32 k-points, bands at 2 k-points): 1.9 min on 32 vCPUs (AMD EPYC).", "Our DFT code, r²SCAN DFPT Γ-point phonons, permittivity and Born charges with their ground state (20 atoms, 32 k-points, further k-points of its own for the field's response): 2.3 min on 16 vCPUs (AMD EPYC).", "Our DFT code, r²SCAN DFPT Γ-point phonons with their ground state (20 atoms, 126 k-points): 2.0 min on 16 vCPUs (AMD EPYC).", "pydefect, finite-size charge corrections, 55 runs: 2 to 4 s each on 4 vCPUs, summing to 2.1 min.", "Its runs, timed or not, include those on the perfect crystal, and the semilocal search for the defect's structures."]}}